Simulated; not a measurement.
{"subject": "A step of wet etching: the Si–O bond of Si(OSiH₃)₂F–OSiH₃, attacked in water by HCl, with 3 further water molecules", "context": "The cluster is a free molecule that stands for one site of SiO₂, with no lattice to hold it. The etchant is met in hydrochloric acid and the SC-2 clean. Clusters and etchants are crossed systematically, so this needn't be a workable etch, and one step's rate isn't a film's etch rate.", "cluster_smiles": "F[Si:1](O[SiH3])(O[SiH3])[O:2][SiH3]", "etchant_smiles": "[ClH:3]", "numbered_atoms": "1 is the centre, 2 leaves it, and 3 or an atom like it attacks. Protons on N, O, S and halogens are free to move, so the names are of the starting forms.", "total_charge": 0, "method": {"search": "A learned potential (OrbMol-v2), with a correction for the solvent that we fitted to DFT, searched at random for the complexes, intermediates and saddles, with protons passing directly or by way of the other molecules. It kept only paths on which the named etchant breaks the named bond, though a water may bind the centre too, and which leave the cluster's other bonds whole. So an attack by another of the molecules, on another bond or on a capping group may be faster. Most of that search ran on a quicker network that we taught to copy the potential, which then refined the lowest. All structures are closed shells, so no path by way of radicals, or of the solid's own electrons and holes, was searched.", "structures_and_vibrations": "B3LYP-D4 in PySCF, in a C-PCM continuum of water with SMD's radii (but at least 2 Å for metals), then converged the lowest candidates, followed each saddle downhill to both its ends by relaxations in short steps, and gave the vibrations, by differences of its forces. Its basis is def2-SVP on H to F, and def2-TZVP on heavier atoms without the main groups' f functions, with diffuse functions on N, chalcogens and halogens. Every structure, vibration and energy here is from DFT or beyond. ", "energies": "Final energies are single points by PySCF, in the def2-TZVPD basis with density fitting, in SMD's continuum of water at 25 °C, with SMD18's radii for Br and I and at least 2 Å for each metal. Elements past Kr have def2's scalar-relativistic core potentials, and there is no other relativity, no spin–orbit coupling and no counterpoise correction. The second continuum is C-PCM, with 1.2 times the van der Waals radii (1.32 Å for H, and at least 2.4 Å for metals) and no surface tensions. The values in a vacuum are on the same structures. There most ions with two or more negative charges don't bind their last electrons, which only the basis holds in. CCSD(T) is a composite estimate of its basis limit in a vacuum, with ωB97M-V's solvation energy added: Hartree–Fock in quadruple zeta, MP2's correlation extrapolated from triple and quadruple zeta (both by PySCF), and Psi4's DLPNO-CCSD(T) less its local MP2 in triple zeta, with its normal cut-offs, but for a tight one on pairs and looser ones on triples. The bases are jun-cc-pV(n+d)Z for H, B to F and Al to Cl, cc-pwCVnZ for the d block, and aug-cc-pwCVnZ less its highest diffuse shell for the heavier p block, with core potentials from Cu on. The d block's outer cores and the heavier p block's d shells are correlated, and other cores are frozen. On 14 small reactions of ours, the local approximation was 0.014 eV (0.6% of their mean size) from canonical CCSD(T) on average, and at most 0.04 eV (3%), and bound every complex a little too weakly.", "charges_and_bond_orders": "Charges, Wiberg's bond orders (both in intrinsic atomic orbitals) and frontier levels are ωB97M-V's in SMD. Atoms are numbered by their lines in that point's own structure, and angles are in degrees.", "free_energies": "A free energy adds to each method's energy the zero-point and thermal terms of a rigid rotor and harmonic oscillator, with Grimme's free-rotor entropy for soft modes, at 1 mol/L. Each state is the lowest arrangement that was found for it, with no symmetry number or entropy of conformers, so values are for one bond. Changes of conformer and of hydrogen bonds, the moves of protons away from an intermediate's centre or within the reactants' and products' complexes, and a metal's uptake of water are all taken to be fast.", "barriers_and_rates": "The barrier is the largest rise in free energy along the path, from the separate reactants, their complex, or any intermediate that is reached before that rise's top. B3LYP-D4, with estimated thermal terms, judges which minima off the path are so reached. But where such a minimum seemed deep enough to raise the barrier, and its way in lay within about 30 kJ/mol of that top, ωB97M-V at 25 °C settles it for all methods. Every method's barrier is along the path that is lowest by ωB97M-V, which needn't be its own lowest. Rates are Eyring's, with no tunnelling or recrossing. The continuum is that of pure water at 25 °C at every temperature, which is a rough stand-in for a hot or concentrated bath, and its own entropy is counted in the energy. Bringing molecules together costs a gas's entropy here, so a barrier from the separate reactants probably grows too fast with temperature, by roughly 15 kJ/mol in 100 K, and these rates give no reliable activation energy."}, "known_errors": "These calculations missed their check against measurements, in every method. On 31 measured rates of molecules in water, ωB97M-V's barriers are 13 kJ/mol (17%) off on average, which is over a hundredfold in rate. It orders 49 of 53 clearly different pairs of molecules' rates rightly, but its differences are about as far off as the measured ones are large. Against 19 etch rates of Si, Ge and their compounds, each taken as one site's barrier, it's 27 kJ/mol (30%) off, and orders only 16 of 21 clear pairs rightly, so it doesn't predict selectivities. Its 22 activation energies are 30 kJ/mol (51%) too low on average. No molecule tested an oxidation, fluoride's attack on Si, or any bond of Si or Ge but Si–O, and nothing tested HfO₂, ZrO₂, a low-k film or any III–V compound but AlN. For Si–O bonds, ωB97M-V's barriers are 13 kJ/mol (19%) too high on average for four methylsiloxanes with H₃O⁺ and OH⁻, but 30 (30%) too low against six etch rates of silica. In our own tests, three new searches in place of the one, with an earlier and less thorough way of following them up, moved 102 barriers by 4 kJ/mol (6%) on average, 13 of them by over 10, and by at most 26. Converging and vibrating the structures again in a triple-zeta basis on every atom moved 21 smaller cases' barriers by 1.2 kJ/mol (1.4%) on average, and by at most 4. The forces leave out the grid's response. Adding it, on a finer grid, moved 34 structures' free energies by 0.3 kJ/mol on average (0.4% of a typical barrier), and by at most 3.", "separate_reactants": {"about": "The zero of every level is the cluster alone at 1 mol/L, and the etchant together with its waters at 1 mol/L, each in the continuum. That leaves out the coming together of Cl⁻ and H₃O⁺ from a dilute bath, whose free energy is +22 kJ/mol by ωB97M-V at 1 mol/L, from three waters round each.", "cluster": {"centre": "Si2", "centre's_charge": 2.02, "centre's_neighbours": [{"atoms": "Si2–O7", "group": "O(Si), which leaves", "length_ang": 1.605, "bond_order": 0.75, "charge": -1.02, "hydrogen_bonds_accepted": 0}, {"atoms": "Si2–F1", "group": "F", "length_ang": 1.605, "bond_order": 0.63, "charge": -0.58, "hydrogen_bonds_accepted": 0, "angle_from_the_leaving_atom": 107}, {"atoms": "Si2–O3", "group": "O(Si)", "length_ang": 1.606, "bond_order": 0.75, "charge": -1.02, "hydrogen_bonds_accepted": 0, "angle_from_the_leaving_atom": 112}, {"atoms": "Si2–O5", "group": "O(Si)", "length_ang": 1.606, "bond_order": 0.75, "charge": -1.02, "hydrogen_bonds_accepted": 0, "angle_from_the_leaving_atom": 112}], "highest_filled_eV": -11.24, "lowest_empty_eV": 0.705}, "etchant_with_its_waters": {"molecules": "Cl⁻ + H₃O⁺ + 2 H₂O", "highest_filled_eV": -9.665}}, "mechanism": "associative: the centre takes a new group, and the bond breaks afterwards", "lowest_path_found": [{"point": "the reactants' complex", "molecules": "Si₄H₉O₃F + Cl⁻ + H₃O⁺ + 2 H₂O", "free_energy_at_25_C_kJ_per_mol": {"ωB97M-V": 22.5, "PBE0-D3(BJ)": 28.5, "r²SCAN-D4": 29.3, "LC-ωPBE-D3(BJ)": 23.4, "ωB97M-V in C-PCM": 28.2}, "energy_without_thermal_terms_by_ωB97M-V_kJ_per_mol": -39.2, "centre": "Si2", "centre's_charge": 1.99, "centre's_neighbours": [{"atoms": "Si2–O7", "group": "O(Si), which leaves", "length_ang": 1.622, "bond_order": 0.72, "charge": -1.01, "hydrogen_bonds_accepted": 1}, {"atoms": "Si2–F1", "group": "F", "length_ang": 1.611, "bond_order": 0.62, "charge": -0.58, "hydrogen_bonds_accepted": 0, "angle_from_the_leaving_atom": 105}, {"atoms": "Si2–O3", "group": "O(Si)", "length_ang": 1.601, "bond_order": 0.76, "charge": -1.01, "hydrogen_bonds_accepted": 0, "angle_from_the_leaving_atom": 113}, {"atoms": "Si2–O5", "group": "O(Si)", "length_ang": 1.602, "bond_order": 0.76, "charge": -1.01, "hydrogen_bonds_accepted": 0, "angle_from_the_leaving_atom": 112}]}, {"point": "saddle 1", "what": "Between the two ends of its descents, Si2–Cl9 forms.", "unstable_mode_per_cm": "108i", "that_mode_mostly_changes": ["Si2–Cl9"], "free_energy_at_25_C_kJ_per_mol": {"ωB97M-V": 73.4, "PBE0-D3(BJ)": 81.6, "r²SCAN-D4": 77.8, "LC-ωPBE-D3(BJ)": 77.3, "ωB97M-V in C-PCM": 82.2}, "energy_without_thermal_terms_by_ωB97M-V_kJ_per_mol": 9.8, "note": "By ωB97M-V, with the thermal terms, it lies under a neighbouring minimum, and so is no barrier from that side.", "centre": "Si2", "centre's_charge": 1.85, "centre's_neighbours": [{"atoms": "Si2–O7", "group": "O(Si), which leaves", "length_ang": 1.652, "bond_order": 0.69, "charge": -1.0, "hydrogen_bonds_accepted": 1}, {"atoms": "Si2–F1", "group": "F", "length_ang": 1.687, "bond_order": 0.51, "charge": -0.61, "hydrogen_bonds_accepted": 0, "angle_from_the_leaving_atom": 94}, {"atoms": "Si2–O3", "group": "O(Si)", "length_ang": 1.645, "bond_order": 0.71, "charge": -1.0, "hydrogen_bonds_accepted": 1, "angle_from_the_leaving_atom": 118}, {"atoms": "Si2–O5", "group": "O(Si)", "length_ang": 1.628, "bond_order": 0.73, "charge": -1.01, "hydrogen_bonds_accepted": 0, "angle_from_the_leaving_atom": 120}, {"atoms": "Si2–Cl9", "group": "Cl", "length_ang": 2.511, "bond_order": 0.39, "charge": -0.63, "hydrogen_bonds_accepted": 0, "angle_from_the_leaving_atom": 85}], "other_imaginary_modes_counted_as_real_per_cm": ["23i"]}, {"point": "intermediate 1", "what": "an adduct", "molecules": "Si₄H₉O₃ClF⁻ + H₃O⁺ + 2 H₂O", "free_energy_at_25_C_kJ_per_mol": {"ωB97M-V": 76.4, "PBE0-D3(BJ)": 83.0, "r²SCAN-D4": 79.4, "LC-ωPBE-D3(BJ)": 78.3, "ωB97M-V in C-PCM": 84.7}, "energy_without_thermal_terms_by_ωB97M-V_kJ_per_mol": 10.1, "centre": "Si2", "centre's_charge": 1.83, "centre's_neighbours": [{"atoms": "Si2–O7", "group": "O(Si), which leaves", "length_ang": 1.66, "bond_order": 0.68, "charge": -0.99, "hydrogen_bonds_accepted": 1}, {"atoms": "Si2–F1", "group": "F", "length_ang": 1.703, "bond_order": 0.49, "charge": -0.62, "hydrogen_bonds_accepted": 0, "angle_from_the_leaving_atom": 92}, {"atoms": "Si2–O3", "group": "O(Si)", "length_ang": 1.659, "bond_order": 0.68, "charge": -1.0, "hydrogen_bonds_accepted": 1, "angle_from_the_leaving_atom": 119}, {"atoms": "Si2–O5", "group": "O(Si)", "length_ang": 1.634, "bond_order": 0.72, "charge": -1.01, "hydrogen_bonds_accepted": 0, "angle_from_the_leaving_atom": 120}, {"atoms": "Si2–Cl9", "group": "Cl", "length_ang": 2.407, "bond_order": 0.47, "charge": -0.59, "hydrogen_bonds_accepted": 0, "angle_from_the_leaving_atom": 87}]}, {"point": "saddle 2", "what": "Between the two ends of its descents, Si2–O7 breaks and H26 moves from O12 to O7.", "unstable_mode_per_cm": "146i", "that_mode_mostly_changes": ["Si2–O7"], "free_energy_at_25_C_kJ_per_mol": {"ωB97M-V": 87.9, "PBE0-D3(BJ)": 97.2, "r²SCAN-D4": 100.0, "LC-ωPBE-D3(BJ)": 89.0, "ωB97M-V in C-PCM": 92.2}, "energy_without_thermal_terms_by_ωB97M-V_kJ_per_mol": 35.5, "centre": "Si2", "centre's_charge": 1.81, "centre's_neighbours": [{"atoms": "Si2–O7", "group": "OH(Si), which leaves", "length_ang": 2.289, "bond_order": 0.2, "charge": -0.87, "hydrogen_bonds_accepted": 0}, {"atoms": "Si2–F1", "group": "F", "length_ang": 1.609, "bond_order": 0.62, "charge": -0.56, "hydrogen_bonds_accepted": 0, "angle_from_the_leaving_atom": 80}, {"atoms": "Si2–O3", "group": "O(Si)", "length_ang": 1.613, "bond_order": 0.73, "charge": -1.0, "hydrogen_bonds_accepted": 0, "angle_from_the_leaving_atom": 80}, {"atoms": "Si2–O5", "group": "O(Si)", "length_ang": 1.607, "bond_order": 0.76, "charge": -1.0, "hydrogen_bonds_accepted": 0, "angle_from_the_leaving_atom": 83}, {"atoms": "Si2–Cl9", "group": "Cl", "length_ang": 2.131, "bond_order": 0.76, "charge": -0.42, "hydrogen_bonds_accepted": 0, "angle_from_the_leaving_atom": 176}], "other_changing_bonds": [{"atoms": "O7–H26", "length_ang": 1.022, "bond_order": 0.66}, {"atoms": "O12–H26", "length_ang": 1.551, "bond_order": 0.18}]}, {"point": "the products' complex", "molecules": "Si₃H₆O₂ClF + SiH₄O + 3 H₂O", "free_energy_at_25_C_kJ_per_mol": {"ωB97M-V": 77.5, "PBE0-D3(BJ)": 80.1, "r²SCAN-D4": 84.6, "LC-ωPBE-D3(BJ)": 73.8, "ωB97M-V in C-PCM": 83.8}, "energy_without_thermal_terms_by_ωB97M-V_kJ_per_mol": 22.9, "centre": "Si2", "centre's_charge": 1.84, "centre's_neighbours": [{"atoms": "Si2–O7", "group": "OH(Si), which leaves", "length_ang": 3.501, "bond_order": 0, "charge": -0.9, "hydrogen_bonds_accepted": 1}, {"atoms": "Si2–F1", "group": "F", "length_ang": 1.598, "bond_order": 0.63, "charge": -0.57, "hydrogen_bonds_accepted": 0}, {"atoms": "Si2–O3", "group": "O(Si)", "length_ang": 1.59, "bond_order": 0.77, "charge": -1.01, "hydrogen_bonds_accepted": 0}, {"atoms": "Si2–O5", "group": "O(Si)", "length_ang": 1.596, "bond_order": 0.76, "charge": -1.01, "hydrogen_bonds_accepted": 0}, {"atoms": "Si2–Cl9", "group": "Cl", "length_ang": 2.055, "bond_order": 0.87, "charge": -0.35, "hydrogen_bonds_accepted": 0}]}], "barrier": {"at_25_C_kJ_per_mol": {"ωB97M-V": 87.9, "PBE0-D3(BJ)": 97.2, "r²SCAN-D4": 100.0, "LC-ωPBE-D3(BJ)": 89.0, "ωB97M-V in C-PCM": 92.2}, "range_over_the_methods_kJ_per_mol": 12.1, "that_range_as_percent_of_ωB97M-V's_barrier": 14, "by_ωB97M-V_it_runs": "from the separate reactants to saddle 2", "its_parts_by_ωB97M-V_kJ_per_mol": {"energy_in_a_vacuum": -24.1, "the_continuum": 59.6, "zero_point_energy": 2.1, "thermal_enthalpy": 5.6, "minus_T_times_entropy": 44.8}, "the_same_rise_by_the_structures'_B3LYP-D4_kJ_per_mol": 105.4}, "rates": [{"celsius": 25, "barrier_by_ωB97M-V_kJ_per_mol": 87.9, "log10_of_the_rate_per_second_with_1_mol_per_L_of_etchant_with_its_parts_together": {"ωB97M-V": -2.6, "PBE0-D3(BJ)": -4.2, "r²SCAN-D4": -4.7, "LC-ωPBE-D3(BJ)": -2.8, "ωB97M-V in C-PCM": -3.4}}, {"celsius": 80, "barrier_by_ωB97M-V_kJ_per_mol": 96.5, "log10_of_the_rate_per_second_with_1_mol_per_L_of_etchant_with_its_parts_together": {"ωB97M-V": -1.4, "PBE0-D3(BJ)": -2.8, "r²SCAN-D4": -3.2, "LC-ωPBE-D3(BJ)": -1.6, "ωB97M-V in C-PCM": -2.0}}], "another_path": {"mechanism": "direct: no adduct of the new group was found to lie on the path", "points": ["the reactants' complex", {"point": "saddle 3", "what": "Between the two ends of its descents, Si2–Cl9 forms, Si2–O7 breaks, H23 moves from O12 to O10 and H25 moves from O10 to O7.", "unstable_mode_per_cm": "154i", "that_mode_mostly_changes": ["Si2–O7"], "free_energy_at_25_C_kJ_per_mol": {"ωB97M-V": 89.5, "PBE0-D3(BJ)": 98.6, "r²SCAN-D4": 100.7, "LC-ωPBE-D3(BJ)": 90.1, "ωB97M-V in C-PCM": 90.9}, "energy_without_thermal_terms_by_ωB97M-V_kJ_per_mol": 34.6, "centre": "Si2", "centre's_charge": 1.81, "centre's_neighbours": [{"atoms": "Si2–O7", "group": "OH(Si), which leaves", "length_ang": 2.315, "bond_order": 0.19, "charge": -0.87, "hydrogen_bonds_accepted": 0}, {"atoms": "Si2–F1", "group": "F", "length_ang": 1.602, "bond_order": 0.63, "charge": -0.57, "hydrogen_bonds_accepted": 0, "angle_from_the_leaving_atom": 79}, {"atoms": "Si2–O3", "group": "O(Si)", "length_ang": 1.609, "bond_order": 0.74, "charge": -1.0, "hydrogen_bonds_accepted": 0, "angle_from_the_leaving_atom": 81}, {"atoms": "Si2–O5", "group": "O(Si)", "length_ang": 1.605, "bond_order": 0.76, "charge": -1.0, "hydrogen_bonds_accepted": 0, "angle_from_the_leaving_atom": 82}, {"atoms": "Si2–Cl9", "group": "Cl", "length_ang": 2.138, "bond_order": 0.75, "charge": -0.41, "hydrogen_bonds_accepted": 1, "angle_from_the_leaving_atom": 176}], "other_imaginary_modes_counted_as_real_per_cm": ["11i"]}, "the products' complex"], "barrier_at_25_C_kJ_per_mol": {"ωB97M-V": 89.5, "PBE0-D3(BJ)": 98.6, "r²SCAN-D4": 100.7, "LC-ωPBE-D3(BJ)": 90.1, "ωB97M-V in C-PCM": 90.9}}, "a_third_path": {"mechanism": "associative: the centre takes a new group, and the bond breaks afterwards", "points": ["the reactants' complex", "saddle 1", "intermediate 1", {"point": "saddle 4", "what": "Between the two ends of its descents, H26 moves from O11 to O7.", "unstable_mode_per_cm": "264i", "that_mode_mostly_changes": ["O11–H26", "O7–H26"], "free_energy_at_25_C_kJ_per_mol": {"ωB97M-V": 86.8, "PBE0-D3(BJ)": 89.7, "r²SCAN-D4": 90.8, "LC-ωPBE-D3(BJ)": 83.1, "ωB97M-V in C-PCM": 89.9}, "energy_without_thermal_terms_by_ωB97M-V_kJ_per_mol": 27.4, "centre": "Si2", "centre's_charge": 1.81, "centre's_neighbours": [{"atoms": "Si2–O7", "group": "OH(Si), which leaves", "length_ang": 1.847, "bond_order": 0.43, "charge": -0.88, "hydrogen_bonds_accepted": 0}, {"atoms": "Si2–F1", "group": "F", "length_ang": 1.621, "bond_order": 0.61, "charge": -0.58, "hydrogen_bonds_accepted": 0, "angle_from_the_leaving_atom": 88}, {"atoms": "Si2–O3", "group": "O(Si)", "length_ang": 1.644, "bond_order": 0.69, "charge": -1.0, "hydrogen_bonds_accepted": 1, "angle_from_the_leaving_atom": 91}, {"atoms": "Si2–O5", "group": "O(Si)", "length_ang": 1.633, "bond_order": 0.71, "charge": -1.0, "hydrogen_bonds_accepted": 0, "angle_from_the_leaving_atom": 87}, {"atoms": "Si2–Cl9", "group": "Cl", "length_ang": 2.265, "bond_order": 0.61, "charge": -0.51, "hydrogen_bonds_accepted": 0, "angle_from_the_leaving_atom": 176}], "other_changing_bonds": [{"atoms": "O7–H26", "length_ang": 1.14, "bond_order": 0.48}, {"atoms": "O11–H26", "length_ang": 1.289, "bond_order": 0.35}]}, {"point": "intermediate 2", "what": "an adduct", "molecules": "Si₄H₁₀O₃ClF + 3 H₂O", "free_energy_at_25_C_kJ_per_mol": {"ωB97M-V": 82.1, "PBE0-D3(BJ)": 85.9, "r²SCAN-D4": 87.1, "LC-ωPBE-D3(BJ)": 79.8, "ωB97M-V in C-PCM": 84.4}, "energy_without_thermal_terms_by_ωB97M-V_kJ_per_mol": 23.2, "centre": "Si2", "centre's_charge": 1.82, "centre's_neighbours": [{"atoms": "Si2–O7", "group": "OH(Si), which leaves", "length_ang": 1.828, "bond_order": 0.45, "charge": -0.86, "hydrogen_bonds_accepted": 0}, {"atoms": "Si2–F1", "group": "F", "length_ang": 1.621, "bond_order": 0.61, "charge": -0.58, "hydrogen_bonds_accepted": 0, "angle_from_the_leaving_atom": 89}, {"atoms": "Si2–O3", "group": "O(Si)", "length_ang": 1.631, "bond_order": 0.71, "charge": -1.0, "hydrogen_bonds_accepted": 0, "angle_from_the_leaving_atom": 88}, {"atoms": "Si2–O5", "group": "O(Si)", "length_ang": 1.64, "bond_order": 0.7, "charge": -1.0, "hydrogen_bonds_accepted": 1, "angle_from_the_leaving_atom": 90}, {"atoms": "Si2–Cl9", "group": "Cl", "length_ang": 2.296, "bond_order": 0.58, "charge": -0.51, "hydrogen_bonds_accepted": 0, "angle_from_the_leaving_atom": 177}]}, {"point": "saddle 5", "what": "Between the two ends of its descents, Si2–O7 breaks.", "unstable_mode_per_cm": "143i", "that_mode_mostly_changes": ["Si2–O7"], "free_energy_at_25_C_kJ_per_mol": {"ωB97M-V": 92.5, "PBE0-D3(BJ)": 100.8, "r²SCAN-D4": 103.6, "LC-ωPBE-D3(BJ)": 92.7, "ωB97M-V in C-PCM": 94.3}, "energy_without_thermal_terms_by_ωB97M-V_kJ_per_mol": 32.7, "centre": "Si2", "centre's_charge": 1.81, "centre's_neighbours": [{"atoms": "Si2–O7", "group": "OH(Si), which leaves", "length_ang": 2.296, "bond_order": 0.19, "charge": -0.87, "hydrogen_bonds_accepted": 0}, {"atoms": "Si2–F1", "group": "F", "length_ang": 1.602, "bond_order": 0.63, "charge": -0.57, "hydrogen_bonds_accepted": 0, "angle_from_the_leaving_atom": 80}, {"atoms": "Si2–O3", "group": "O(Si)", "length_ang": 1.611, "bond_order": 0.74, "charge": -1.0, "hydrogen_bonds_accepted": 0, "angle_from_the_leaving_atom": 80}, {"atoms": "Si2–O5", "group": "O(Si)", "length_ang": 1.62, "bond_order": 0.74, "charge": -1.0, "hydrogen_bonds_accepted": 1, "angle_from_the_leaving_atom": 82}, {"atoms": "Si2–Cl9", "group": "Cl", "length_ang": 2.125, "bond_order": 0.77, "charge": -0.41, "hydrogen_bonds_accepted": 0, "angle_from_the_leaving_atom": 177}]}, "the products' complex"], "barrier_at_25_C_kJ_per_mol": {"ωB97M-V": 92.5, "PBE0-D3(BJ)": 100.8, "r²SCAN-D4": 103.6, "LC-ωPBE-D3(BJ)": 92.7, "ωB97M-V in C-PCM": 94.3}}, "net_reaction": {"about": "That bond's reaction with the neutral reagent, between separate molecules in the continuum with no explicit water, each at 1 mol/L but for water, which is pure. Against eight measured equilibria, ωB97M-V's net reactions are 28 kJ/mol (109%) too favourable for the four in which HF replaces a borate's OH, and 6 (47%) off on average for the rest.", "smiles": "Cl + F[Si](O[SiH3])(O[SiH3])O[SiH3] >> F[Si](Cl)(O[SiH3])O[SiH3] + O[SiH3]", "free_energy_at_25_C_kJ_per_mol": {"ωB97M-V": 21.9, "PBE0-D3(BJ)": 18.2, "r²SCAN-D4": 21.6, "LC-ωPBE-D3(BJ)": 22.5, "CCSD(T)": 24.1, "ωB97M-V in C-PCM": 28.6}, "energy_without_thermal_terms_by_ωB97M-V_kJ_per_mol": 23.7}, "other_saddles_or_held_points": {"about": "These are the structures' own B3LYP-D4 energies, with no thermal terms, above the reactants' complex. None is on the paths above.", "list": [{"between": ["the reactants' complex", "intermediate 2"], "is_a_saddle": true, "energy_kJ_per_mol": 90.2, "changing_bonds_ang": ["Si–Cl 2.26", "O–H 1.04", "O–H 6.51", "O–H 1.50"]}]}, "starts_in_the_search": 9308, "series": ["Si–OSiH₃, with F or OSiH₃ on the centre, in which what changes is the number of OSiH₃ groups on the centre", "Si(OSiH₃)₂R–OSiH₃, in which what changes is the group R on the centre", "Si(OSiH₃)₂F–OSiH₃ with each etchant"], "structures_ang": {"the separate cluster": ["F -1.086 2.367 -0.563", "Si -0.433 0.937 -0.238", "O 0.934 1.213 0.558", "Si 2.558 0.988 0.772", "O -1.490 0.125 0.658", "Si -1.911 -0.629 2.069", "O -0.168 0.209 -1.644", "Si -0.313 -1.086 -2.662", "H 3.202 2.317 0.859", "H 2.765 0.236 2.030", "H 3.104 0.226 -0.376", "H -2.403 -1.984 1.737", "H -2.980 0.158 2.723", "H -0.724 -0.715 2.952", "H 1.004 -1.755 -2.765", "H -0.735 -0.583 -3.988", "H -1.322 -2.026 -2.122"], "the reactants' complex": ["F 0.592 -2.877 2.018", "Si -0.018 -1.516 1.408", "O -1.136 -1.038 2.449", "Si -2.159 0.044 3.165", "O 1.234 -0.529 1.254", "Si 1.955 0.957 1.279", "O -0.628 -1.937 -0.035", "Si -2.088 -2.035 -0.839", "Cl -1.354 1.394 0.004", "O 1.328 -1.354 -2.093", "O 0.201 0.928 -2.430", "O 1.986 2.765 -2.726", "H -3.390 0.194 2.363", "H -1.485 1.345 3.357", "H -2.505 -0.529 4.489", "H 3.332 0.744 1.787", "H 1.233 1.870 2.190", "H 2.025 1.514 -0.087", "H -3.182 -1.552 0.028", "H -1.993 -1.250 -2.086", "H -2.301 -3.464 -1.168", "H -0.338 1.103 -1.571", "H 2.233 -1.276 -1.751", "H 0.806 -1.723 -1.353", "H 0.692 0.034 -2.310", "H 0.897 1.669 -2.531", "H 1.600 3.635 -2.921", "H 2.466 2.885 -1.890"], "saddle 1": ["F 1.132 -2.367 0.122", "Si 0.321 -0.985 0.651", "O 1.458 0.063 0.088", "Si 2.928 -0.205 -0.644", "O 0.323 -1.445 2.212", "Si -0.167 -1.049 3.736", "O -1.016 -1.257 -0.280", "Si -1.653 -2.671 -0.887", "Cl -0.893 1.079 1.406", "O -2.101 0.878 -1.794", "O -0.951 3.104 -1.890", "O 1.027 2.966 -0.350", "H 2.755 -0.917 -1.930", "H 3.502 1.138 -0.896", "H 3.826 -0.972 0.248", "H -1.640 -0.941 3.828", "H 0.279 -2.173 4.596", "H 0.478 0.194 4.213", "H -3.039 -2.356 -1.299", "H -0.879 -3.133 -2.062", "H -1.659 -3.716 0.161", "H -0.111 3.075 -1.259", "H -1.694 0.248 -1.157", "H -2.059 0.442 -2.660", "H -1.433 2.167 -1.843", "H -1.565 3.776 -1.543", "H 0.958 2.077 0.059", "H 1.872 2.980 -0.829"], "intermediate 1": ["F 1.197 -2.146 -0.319", "Si 0.311 -0.961 0.525", "O 1.486 0.189 0.296", "Si 3.060 0.018 -0.230", "O 0.291 -1.854 1.894", "Si -0.212 -1.880 3.462", "O -0.954 -1.041 -0.545", "Si -1.255 -2.152 -1.754", "Cl -0.941 0.735 1.685", "O -2.516 1.146 -1.229", "O -0.695 2.642 -2.081", "O 0.902 2.860 -0.162", "H 3.104 -0.332 -1.667", "H 3.696 1.338 -0.024", "H 3.768 -1.006 0.571", "H -1.688 -1.830 3.565", "H 0.258 -3.176 4.012", "H 0.395 -0.784 4.250", "H -0.280 -2.012 -2.858", "H -1.229 -3.530 -1.215", "H -2.613 -1.839 -2.254", "H -0.027 2.777 -1.276", "H -2.016 0.413 -0.798", "H -2.998 1.583 -0.509", "H -1.493 2.045 -1.737", "H -1.048 3.512 -2.339", "H 0.495 3.352 0.569", "H 1.003 1.936 0.169"], "saddle 2": ["F -0.913 1.366 1.561", "Si -0.613 1.722 0.021", "O -1.806 1.450 -1.030", "Si -2.951 2.182 -1.982", "O 0.921 1.585 -0.437", "Si 2.024 0.551 -1.122", "O -0.557 -0.564 -0.066", "Si -1.542 -1.463 -1.060", "Cl -0.744 3.839 0.229", "O 2.600 -3.231 0.957", "O 1.507 0.626 3.125", "O 0.539 -1.690 1.971", "H -3.930 2.889 -1.128", "H -3.615 1.100 -2.739", "H -2.296 3.132 -2.909", "H 2.492 -0.437 -0.129", "H 1.437 -0.127 -2.298", "H 3.159 1.399 -1.551", "H -1.180 -2.890 -0.872", "H -1.308 -1.072 -2.466", "H -2.972 -1.279 -0.718", "H 2.260 -4.011 0.490", "H 3.010 -2.692 0.262", "H 0.953 -0.932 2.447", "H 0.722 1.180 2.982", "H -0.127 -1.025 0.739", "H 1.286 -2.243 1.639", "H 1.644 0.635 4.085"], "the products' complex": ["F -0.441 2.008 -0.591", "Si 0.921 1.665 0.171", "O 0.561 1.217 1.653", "Si 0.768 0.748 3.226", "O 1.726 0.560 -0.652", "Si 2.795 0.050 -1.813", "O -0.739 -1.413 0.019", "Si 0.518 -2.385 0.463", "Cl 1.988 3.421 0.199", "O -2.729 0.155 1.045", "O -1.264 -0.685 -2.463", "O -3.336 0.847 -1.559", "H 2.133 0.203 3.399", "H 0.577 1.936 4.087", "H -0.248 -0.281 3.531", "H 3.741 -0.892 -1.180", "H 3.515 1.228 -2.350", "H 2.026 -0.620 -2.884", "H 1.412 -2.631 -0.695", "H -0.002 -3.683 0.961", "H 1.288 -1.745 1.554", "H -3.210 0.637 -0.600", "H -0.863 -1.163 -0.945", "H -2.344 0.921 1.497", "H -0.589 -0.106 -2.848", "H -2.028 -0.091 -2.246", "H -4.217 0.511 -1.781", "H -1.959 -0.413 0.804"], "saddle 3": ["F 0.378 -0.578 1.691", "Si -0.859 -0.292 0.713", "O -1.733 1.016 1.053", "Si -3.186 1.584 1.617", "O -0.698 -0.779 -0.808", "Si -0.317 -0.251 -2.335", "O 0.630 1.341 0.022", "Si 0.356 2.974 0.172", "Cl -2.127 -1.847 1.450", "O 2.977 0.234 0.031", "O 0.371 -3.882 0.333", "O 2.496 -2.368 -0.596", "H -3.365 1.168 3.026", "H -3.131 3.057 1.515", "H -4.283 1.047 0.781", "H -0.887 -1.255 -3.261", "H -0.933 1.070 -2.587", "H 1.148 -0.187 -2.515", "H 1.549 3.688 -0.346", "H -0.833 3.329 -0.631", "H 0.139 3.355 1.588", "H 0.661 -4.501 1.022", "H 2.795 -0.717 -0.194", "H 3.561 0.555 -0.673", "H 1.575 0.978 0.011", "H -0.409 -3.442 0.714", "H 2.412 -2.445 -1.558", "H 1.714 -2.850 -0.236"], "saddle 4": ["F -0.286 1.976 -0.013", "Si -0.741 0.509 0.505", "O -0.885 -0.653 -0.649", "Si -0.307 -2.199 -0.859", "O -0.954 0.183 2.091", "Si -2.088 0.085 3.293", "O 1.046 0.113 0.748", "Si 1.779 -0.269 2.220", "Cl -2.901 1.134 0.236", "O 1.101 1.745 -3.020", "O 2.483 0.509 -1.170", "O -1.346 0.537 -3.204", "H -0.169 -2.859 0.458", "H -1.294 -2.915 -1.696", "H 1.004 -2.160 -1.546", "H -2.668 1.416 3.575", "H -3.151 -0.877 2.930", "H -1.360 -0.403 4.488", "H 1.237 -1.535 2.751", "H 1.620 0.835 3.187", "H 3.209 -0.436 1.874", "H -1.408 0.140 -2.314", "H 1.961 0.964 -1.908", "H 1.515 1.726 -3.896", "H 2.768 -0.347 -1.529", "H 1.721 0.295 -0.153", "H -2.095 1.151 -3.258", "H 0.207 1.334 -3.139"], "intermediate 2": ["F 0.180 -0.925 -2.555", "Si 0.742 -0.764 -1.043", "O 0.933 -2.067 -0.081", "Si 2.019 -3.205 0.437", "O 1.031 0.763 -0.520", "Si 2.008 2.052 -0.917", "O -0.982 -0.657 -0.446", "Si -1.760 -1.752 0.585", "Cl 2.869 -0.977 -1.880", "O -2.225 2.798 0.959", "O -0.069 1.512 2.026", "O -2.167 1.329 -1.230", "H 1.295 -4.015 1.443", "H 2.446 -4.070 -0.684", "H 3.191 -2.557 1.067", "H 2.092 2.203 -2.386", "H 1.348 3.238 -0.326", "H 3.354 1.889 -0.327", "H -1.120 -1.744 1.915", "H -1.760 -3.101 -0.013", "H -3.141 -1.228 0.678", "H -0.268 0.760 2.604", "H -1.971 3.724 0.828", "H -2.248 1.946 -0.439", "H -1.459 2.379 1.427", "H 0.281 1.118 1.203", "H -3.072 1.128 -1.519", "H -1.547 0.223 -0.803"], "saddle 5": ["F -0.577 -0.748 1.690", "Si -0.021 -1.240 0.269", "O -1.095 -1.859 -0.760", "Si -1.637 -3.258 -1.470", "O 1.256 -0.422 -0.298", "Si 1.578 0.652 -1.539", "O -1.125 0.673 -0.358", "Si -2.501 0.684 -1.295", "Cl 0.955 -2.997 0.961", "O -0.602 2.626 1.260", "O 1.320 1.850 3.002", "O 3.090 0.037 1.917", "H -2.135 -4.183 -0.427", "H -0.534 -3.886 -2.230", "H -2.735 -2.866 -2.378", "H 1.398 2.041 -1.071", "H 0.713 0.359 -2.700", "H 2.997 0.426 -1.891", "H -2.972 2.088 -1.381", "H -2.172 0.181 -2.645", "H -3.564 -0.152 -0.691", "H 2.628 -0.237 1.104", "H -0.939 1.455 0.262", "H -0.240 3.389 0.784", "H 1.967 1.201 2.632", "H 0.917 1.400 3.760", "H 3.913 0.447 1.610", "H 0.118 2.340 1.884"]}, "run_times": ["search by a learned potential (OrbMol-v2) plus a model of solvation (28 atoms): 1,052 s on 32 vCPUs (Intel Xeon).", "convergence of saddles, with the descents to their ends, by B3LYP-D4 in C-PCM water, in PySCF, 7 runs (28 atoms): 403 to 2,136 s each on 16 vCPUs (AMD EPYC, Intel Xeon).", "relaxation of the lowest candidates by B3LYP-D4 in C-PCM water, in PySCF, 4 runs (28 atoms): 509 to 594 s each on 16 vCPUs (AMD EPYC).", "vibrations by B3LYP-D4 in C-PCM water, in PySCF, 9 runs (28 atoms): 709 to 1,280 s each on 32 vCPUs (AMD EPYC, Intel Xeon).", "def2-TZVPD single points in PySCF, in four functionals in SMD water, and in ωB97M-V also in C-PCM and a vacuum, 9 runs (28 atoms): 539 to 953 s each on 8 vCPUs (AMD EPYC, Intel Xeon).", "search by a learned potential (OrbMol-v2) plus a model of solvation, 3 runs (11 to 17 atoms): 124 to 192 s each on 16 vCPUs (AMD EPYC).", "relaxation of the lowest candidates by B3LYP-D4 in C-PCM water, in PySCF (17 atoms): 213 s on 8 vCPUs (AMD EPYC).", "vibrations by B3LYP-D4 in C-PCM water, in PySCF, 2 runs (13 to 17 atoms): 130 to 227 s each on 16 vCPUs (AMD EPYC).", "relaxation of the lowest candidates by B3LYP-D4 in C-PCM water, in PySCF, 4 runs (2 to 13 atoms): 16 to 324 s each on 4 vCPUs (AMD EPYC).", "vibrations by B3LYP-D4 in C-PCM water, in PySCF, 3 runs (2 to 11 atoms): 7 to 170 s each on 4 vCPUs (AMD EPYC).", "search by a learned potential (OrbMol-v2) plus a model of solvation, 2 runs (2 to 6 atoms): 9 to 18 s each on 4 vCPUs (AMD EPYC).", "def2-TZVPD single points in PySCF, in four functionals in SMD water, and in ωB97M-V also in C-PCM and a vacuum, 5 runs (2 to 17 atoms): 9 to 256 s each on 4 vCPUs (AMD EPYC)."]}